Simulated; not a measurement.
{"formula": "CsCuPSe3", "space_group": "P2_1/c", "property": "orbital make-up of the electronic states", "method": {"name": "r²SCAN+rVV10, with Löwdin's projections of the states", "program": "our DFT code", "known_error": "In our tests on 61 crystals, our DFT code and VASP agreed within 0.05 eV on a centre and 1 point on a share nine times in ten, but another choice of orbitals often changes a share by 10 to 60% of itself, and typically moves a centre by 0.1 eV, or by 0.3 for an early metal's d and 0.7 for a metal's p."}, "notes": ["Our DFT code projects the states on free atoms' orbitals, made orthogonal by Löwdin's method, and our own script averages over energy, so counts and shares are approximate.", "A shell's centre is the mean energy of the middle 80% of its filled states, over all its element's atoms, and its marks are the means around their 10% and 90% points. Its count includes its share of the bonds, so a formally empty shell has one too.", "Energies are from the valence-band top, and states are counted down to −12 eV, or −17 for Cs 5p, P 3p and Se 4p. A shell may have gaps between its marks, so its centre is a mean and needn't be a level. Weight in a distant band can pull a mark far out, and the centre too.", "The shares of the highest filled and the lowest empty state are means over any states that are degenerate with them. Those within 0.3 eV can differ, since a flatter band nearby can outweigh that state.", "The empty d shell of Cs isn't projected on, so the other atoms' shares take in part of that weight.", "These states are calculated without spin–orbit coupling, which would split Cs 5p and Se 4p.", "The remaining notes are on the crystal's structure and ground state.", "r²SCAN+rVV10 puts Cu's and Ag's filled d levels too high, so such a compound's gap is typically 0.6 to 1.1 eV too narrow, and can close."], "caution": "Some of these results are doubtful; see the notes after them.", "values": {"filled_shells": {"Cs 5p": {"electrons_per_atom": 6.0, "centre_eV": -8.43, "lower_mark_eV": -8.6, "upper_mark_eV": -8.2}, "Cu 3d": {"electrons_per_atom": 9.8, "centre_eV": -1.74, "lower_mark_eV": -3.0, "upper_mark_eV": -0.6}, "P 3p": {"electrons_per_atom": 3.0, "centre_eV": null, "lower_mark_eV": null, "upper_mark_eV": -2.9}, "Se 4p": {"electrons_per_atom": 4.6, "centre_eV": -2.8, "lower_mark_eV": -6.1, "upper_mark_eV": -0.7}}, "shares_within_0.3_eV_of_the_valence_band_top_percent": {"Se 4p": 58, "Cu 3d": 38, "P 3p": 1, "the rest": 3}, "shares_within_0.3_eV_of_the_conduction_band_bottom_percent": {"Se 4p": 48, "P 3p": 7, "Cu 3d": 3, "the rest": 43}, "shares_of_the_highest_filled_state_percent": {"Se 4p": 65, "Cu 3d": 33, "the rest": 2}, "shares_of_the_lowest_empty_state_percent": {"Se 4p": 45, "P 3p": 5, "Cu 3d": 3, "the rest": 47}}, "structure": {"cell": {"a": 9.89, "b": 13.044, "c": 10.588, "beta": 102.39}, "sites": [["Cs", "4e", 0.1152, 0.1782, 0.1208], ["Cs", "4e", 0.3679, 0.6558, 0.8413], ["Cu", "4e", 0.0447, 0.0496, 0.4052], ["Cu", "4e", 0.4759, 0.5982, 0.4647], ["P", "4e", 0.2173, 0.0381, 0.8335], ["P", "4e", 0.2855, 0.5416, 0.1661], ["Se", "4e", 0.0012, 0.0807, 0.7561], ["Se", "4e", 0.1387, 0.6687, 0.1118], ["Se", "4e", 0.2457, 0.5761, 0.4891], ["Se", "4e", 0.2762, 0.076, 0.5151], ["Se", "4e", 0.348, 0.1757, 0.8783], ["Se", "4e", 0.498, 0.5921, 0.2451]], "relaxed_in": "r²SCAN+rVV10", "starting_structure": "a calculated one from the Materials Project"}, "ground_state": {"method": "r²SCAN+rVV10", "program": "our DFT code", "energy_above_hull_meV_per_atom": 0, "magnetic_order": "none"}, "notes_on_the_results": {"notes": ["Part of P 3p lies far down, among the s bands, which pull its lower mark down to −13.5 eV, and can pull its centre too, which comes out at −6.82 eV, so neither is given as a value.", "The highest energy at which Cs 5p holds most of the states is −8.20 eV, and the next band begins 2.05 eV above that.", "The rest of the states lies in shells that aren't named, such as most elements' outer s, or in no orbital, as between the atoms. At the conduction-band bottom it is so large that the named shells are a poor description. Most metals' empty p shells aren't projected on, so their neighbours' counts and shares take in part of that weight."]}, "run_times": {"this_property": ["Our DFT code, r²SCAN+rVV10 single point with density of states (48 atoms, 3×3×3 k-mesh, 180-point k-mesh for the density of states): 14 min on 16 vCPUs (Intel Xeon)."]}}